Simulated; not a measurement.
{"material": "amorphous SiO₂/largely crystalline HfO₂ with an oxide layer of 50% Ce and 50% In", "family": "dipole layers between amorphous silica and largely crystalline hafnia", "design": {"dopant": "Ce", "codopant": "In", "share": 50}, "added_cations_1e14_per_cm2": {"Ce": 3.63, "In": 3.63}, "method": "Learned potentials made this structure. NEP89 quenched the two films, and PET-MAD relaxed them, and then, with every mass set to 25 u, melted the middle of the stack at 5000 K, held it at 3200 K for 4.5 ps, cooled it to 1400 K in 9 ps and then to 100 K, and relaxed it. r²SCAN at 500 eV (PAW, Γ point, dipole correction) then relaxed it for up to 12 steps, towards 0.12 eV/Å. Atoms tagged 0 stayed where the potentials put them, and those tagged 2 moved as one body. The undoped stacks' and crystalline oxides' values were calculated beforehand in the DFT code, with the same PAW files. A threshold shift is the vacuum step of a blank, which is the same stack with a layer of HfO₂, less this stack's.", "check_against_measurements": "This method missed its check: for six elements, differences between mean shifts were 0.32 V off, where 0.25 was allowed and predicting no change gives 0.44. That supports a large change's direction, and not its size. The other quantities are unchecked. No measured shift was compared for Ce. No measured shift was compared for In.", "limits": "There is no silicon channel, gate metal or fixed charge, and the layer was put at the interface by hand. The potentials have no explicit long-range electrostatics. PET-MAD's energies favour large dipoles more than r²SCAN's do, so it probably exaggerates differences between layers. The slab's free faces can set its gap. The melt's height is fixed by an assumed volume for each oxide, which the added thickness mostly repeats.", "note": "This is one small glass. Its step scatters from glass to glass by 0.6 to 1.2 V, depending on the layer, so only the mean of many is a prediction. A state's shares are as the DFT code divides it among the atoms, and another division would give other shares.", "zero_of_the_shifts": "The blank only adds HfO₂ to HfO₂, which should shift nothing, yet its vacuum step lies 0.26 ± 0.05 V from that of the stack with no layer, for an unknown cause. So the zero of these shifts is unsure by about that much, and those from the blank were mostly more negative than the measured ones.", "threshold_shift_of_all_cells_V": {"mean": -0.339, "standard_error": 0.061, "cells": 121, "mean_from_the_stack_with_no_layer": -0.083}, "r2SCAN": {"vacuum_step_hafnia_less_silica_eV": -0.372, "slab_gap_eV": 1.119, "highest_filled_state_shares": {"Si": 0.0, "O": 0.95, "Hf": 0.04, "Ce": 0.0, "In": 0.0}, "lowest_empty_state_shares": {"Si": 0.0, "O": 0.05, "Hf": 0.0, "Ce": 0.95, "In": 0.0}, "threshold_shift_V": -0.024, "largest_force_left_eV_per_angstrom": 0.073, "dopants": {"Ce": {"effective_coordination_number": 5.11, "oxygen_bond_angstrom": 2.259, "share_of_its_oxygens_on_Si": 0.44, "share_of_its_oxygens_on_Hf": 0.56}, "In": {"effective_coordination_number": 4.67, "oxygen_bond_angstrom": 2.104, "share_of_its_oxygens_on_Si": 0.35, "share_of_its_oxygens_on_Hf": 0.65}}, "Si_O_Si_bridges": 38, "oxygens_on_one_Si": 20, "O_O_bonds": 0}, "structure_from_the_learned_potentials": {"cell_angstrom": [10.5, 10.5, 30.0], "elements": "Si O O Si Si Si Si O O Si Si O Si O O O O O O Si O O Si O O O O Si O Si O Si O O O O O O Si O O O Si O Si O Si Si O Si O Si Si O O Si O O O O O O O Si O Si O O O O O O O O O O Hf O O O O O O Hf Hf O Hf Hf Hf Hf O Hf O O Hf Hf Hf O O O O O O Hf Hf O O O O O O O Hf O O Hf O O O O O Hf O Hf O O O O O O O Hf O Hf O Hf Hf O O O Hf O Hf Hf O Ce Ce O In O In O O O In O O Ce O Ce In O O O O O", "tags": "1110011111001010100011011001101010001010101110000111001010011011011101011112112112111111121112112111212211211121221112212111221212211211211122111111111111111111111111", "positions_angstrom": [[5.409, 6.593, 14.038], [1.127, 5.266, 11.206], [6.946, 6.243, 14.508], [3.596, 3.694, 6.502], [5.059, 10.08, 8.322], [3.542, 0.901, 16.611], [2.885, 2.679, 12.203], [0.163, 9.907, 12.106], [8.831, 1.784, 12.459], [7.991, 9.582, 18.17], [6.963, 6.134, 8.089], [6.933, 4.547, 8.38], [10.202, 9.194, 10.729], [4.485, 0.013, 5.112], [3.308, 4.178, 12.733], [4.47, 0.942, 7.626], [4.581, 9.926, 9.853], [0.477, 1.61, 7.769], [4.698, 9.013, 7.174], [1.615, 8.083, 6.961], [0.297, 6.941, 13.048], [10.09, 5.688, 9.239], [4.222, 6.594, 6.455], [7.62, 3.542, 10.81], [8.776, 0.319, 17.403], [10.227, 4.294, 7.111], [6.672, 10.283, 8.489], [1.216, 6.792, 11.741], [3.644, 9.505, 12.168], [5.058, 1.201, 6.109], [6.096, 0.169, 12.266], [3.952, 9.093, 5.711], [10.178, 10.353, 9.606], [4.401, 7.62, 5.174], [2.312, 8.982, 5.752], [0.42, 6.954, 6.889], [6.959, 3.024, 17.911], [8.428, 6.353, 7.387], [4.196, 3.501, 9.639], [5.656, 6.439, 7.198], [0.703, 7.897, 10.614], [4.059, 3.789, 8.05], [5.089, 9.675, 11.422], [4.195, 4.974, 10.371], [7.094, 3.221, 9.317], [4.502, 2.638, 5.658], [7.608, 0.792, 7.59], [0.862, 3.185, 7.586], [8.03, 2.126, 8.461], [7.381, 7.705, 10.809], [9.563, 6.148, 15.408], [0.379, 4.505, 10.037], [9.959, 5.845, 7.628], [2.048, 3.235, 6.486], [7.94, 6.593, 11.786], [10.395, 0.1, 8.023], [7.016, 7.128, 9.351], [1.39, 3.783, 9.013], [3.802, 5.15, 5.854], [3.765, 1.526, 12.908], [9.066, 4.357, 12.957], [8.996, 0.065, 7.161], [5.218, 5.973, 12.557], [3.846, 5.498, 11.873], [0.916, 9.347, 7.762], [8.884, 3.253, 11.793], [5.6, 2.684, 9.663], [2.836, 6.785, 11.976], [6.688, 1.162, 6.274], [10.072, 3.298, 10.687], [2.917, 7.122, 7.37], [6.006, 8.34, 11.339], [3.961, 7.308, 21.719], [4.52, 8.289, 19.365], [1.618, 4.178, 15.245], [6.828, 0.244, 24.888], [3.704, 4.064, 15.592], [6.541, 3.737, 20.49], [8.758, 6.02, 23.248], [1.349, 3.783, 20.426], [0.927, 1.583, 17.728], [10.022, 3.98, 22.507], [0.108, 0.194, 14.603], [5.24, 3.377, 18.918], [10.175, 7.636, 19.117], [3.858, 2.091, 17.715], [2.612, 8.894, 19.106], [5.364, 6.703, 20.412], [0.196, 2.42, 21.504], [5.356, 5.82, 23.758], [9.347, 7.616, 21.116], [5.742, 2.293, 21.818], [5.797, 1.447, 19.939], [3.669, 9.411, 23.716], [5.617, 9.954, 20.147], [10.415, 5.881, 21.896], [7.695, 7.598, 22.542], [3.599, 10.216, 20.745], [9.632, 3.041, 15.832], [8.798, 4.77, 17.6], [6.741, 4.821, 24.732], [0.527, 9.205, 17.829], [0.461, 7.521, 23.012], [5.588, 9.862, 23.698], [4.097, 8.554, 15.996], [6.608, 8.35, 20.949], [7.502, 2.686, 22.798], [6.413, 6.028, 22.024], [4.365, 4.616, 17.427], [4.033, 5.14, 19.963], [2.08, 2.483, 22.633], [9.621, 5.512, 20.009], [2.833, 0.555, 22.46], [6.154, 7.89, 23.868], [3.144, 10.117, 17.533], [10.385, 0.406, 18.902], [1.615, 4.213, 17.86], [6.474, 0.276, 22.081], [4.714, 4.107, 22.735], [5.181, 2.948, 15.066], [3.602, 6.551, 24.26], [2.997, 4.109, 21.698], [3.793, 2.69, 20.376], [0.058, 4.796, 16.536], [8.637, 9.277, 23.159], [9.981, 0.812, 22.603], [1.631, 7.145, 19.704], [8.993, 2.407, 24.837], [8.933, 8.47, 14.288], [1.929, 5.646, 22.225], [4.549, 1.297, 23.284], [8.27, 4.112, 19.413], [8.504, 8.092, 17.641], [8.271, 0.936, 23.719], [2.228, 8.8, 14.959], [10.29, 9.251, 22.035], [8.395, 4.063, 23.933], [5.709, 7.597, 16.813], [4.312, 5.83, 14.995], [9.384, 2.386, 19.876], [2.552, 7.679, 23.016], [1.547, 9.61, 22.764], [2.113, 2.582, 18.942], [8.865, 6.266, 13.488], [0.703, 9.323, 20.174], [8.661, 10.365, 13.296], [2.099, 10.317, 13.3], [4.664, 0.089, 15.696], [2.727, 5.844, 18.405], [2.604, 1.556, 15.471], [5.509, 1.22, 13.991], [0.392, 6.626, 17.457], [5.026, 8.143, 14.255], [8.593, 8.854, 10.884], [0.717, 2.269, 14.781], [3.167, 2.634, 10.587], [1.42, 2.18, 12.737], [7.139, 6.232, 16.891], [8.811, 9.66, 19.592], [0.15, 8.316, 15.739], [7.949, 2.014, 16.431], [2.938, 7.612, 17.4], [6.442, 9.859, 18.309], [7.407, 0.9, 14.823], [1.307, 1.182, 20.273], [6.692, 5.756, 18.984]]}, "structure_after_r2SCAN": {"cell_angstrom": [10.5, 10.5, 30.0], "elements": "Si O O Si Si Si Si O O Si Si O Si O O O O O O Si O O Si O O O O Si O Si O Si O O O O O O Si O O O Si O Si O Si Si O Si O Si Si O O Si O O O O O O O Si O Si O O O O O O O O O O Hf O O O O O O Hf Hf O Hf Hf Hf Hf O Hf O O Hf Hf Hf O O O O O O Hf Hf O O O O O O O Hf O O Hf O O O O O Hf O Hf O O O O O O O Hf O Hf O Hf Hf O O O Hf O Hf Hf O Ce Ce O In O In O O O In O O Ce O Ce In O O O O O", "tags": "1110011111001010100011011001101010001010101110000111001010011011011101011112112112111111121112112111212211211121221112212111221212211211211122111111111111111111111111", "positions_angstrom": [[5.435, 6.608, 14.027], [1.134, 5.28, 11.195], [6.979, 6.262, 14.492], [3.596, 3.694, 6.502], [5.059, 10.08, 8.322], [3.548, 0.931, 16.571], [2.891, 2.714, 12.19], [0.179, 9.905, 12.097], [8.829, 1.82, 12.469], [8.0, 9.655, 18.089], [6.963, 6.134, 8.089], [6.933, 4.547, 8.38], [10.225, 9.2, 10.715], [4.485, 0.013, 5.112], [3.331, 4.207, 12.72], [4.47, 0.942, 7.626], [4.576, 9.929, 9.85], [0.477, 1.61, 7.769], [4.698, 9.013, 7.174], [1.615, 8.083, 6.961], [0.317, 6.99, 13.001], [10.088, 5.689, 9.239], [4.222, 6.594, 6.455], [7.628, 3.566, 10.798], [8.775, 0.418, 17.363], [10.227, 4.294, 7.111], [6.672, 10.283, 8.489], [1.244, 6.812, 11.701], [3.672, 9.517, 12.186], [5.058, 1.201, 6.109], [6.101, 0.214, 12.23], [3.952, 9.093, 5.711], [10.192, 10.371, 9.606], [4.401, 7.62, 5.174], [2.312, 8.982, 5.752], [0.42, 6.954, 6.889], [6.963, 3.089, 17.878], [8.428, 6.353, 7.387], [4.212, 3.51, 9.633], [5.656, 6.439, 7.198], [0.743, 7.92, 10.569], [4.059, 3.789, 8.05], [5.102, 9.701, 11.412], [4.233, 4.986, 10.357], [7.097, 3.222, 9.31], [4.502, 2.638, 5.658], [7.608, 0.792, 7.59], [0.862, 3.185, 7.586], [8.03, 2.126, 8.461], [7.391, 7.725, 10.793], [9.629, 6.17, 15.36], [0.384, 4.51, 10.031], [9.959, 5.845, 7.628], [2.048, 3.235, 6.486], [7.947, 6.622, 11.785], [10.395, 0.1, 8.023], [7.013, 7.134, 9.348], [1.39, 3.783, 9.013], [3.802, 5.15, 5.854], [3.778, 1.56, 12.89], [9.09, 4.387, 12.933], [8.996, 0.065, 7.161], [5.245, 5.999, 12.542], [3.877, 5.518, 11.853], [0.916, 9.347, 7.762], [8.89, 3.275, 11.779], [5.608, 2.677, 9.662], [2.861, 6.799, 11.938], [6.688, 1.162, 6.274], [10.081, 3.302, 10.681], [2.917, 7.122, 7.37], [6.033, 8.377, 11.337], [3.98, 7.382, 21.67], [4.53, 8.346, 19.319], [1.662, 4.18, 15.27], [6.86, 0.296, 24.856], [3.743, 4.071, 15.584], [6.561, 3.79, 20.452], [8.79, 6.073, 23.216], [1.363, 3.849, 20.412], [0.926, 1.669, 17.682], [10.054, 4.032, 22.475], [0.114, 0.225, 14.571], [5.256, 3.429, 18.892], [10.169, 7.744, 19.094], [3.844, 2.158, 17.631], [2.616, 8.972, 19.101], [5.396, 6.774, 20.37], [0.238, 2.478, 21.492], [5.388, 5.873, 23.726], [9.378, 7.681, 21.091], [5.774, 2.354, 21.795], [5.801, 1.499, 19.914], [3.7, 9.464, 23.684], [5.638, 10.01, 20.108], [10.445, 5.936, 21.86], [7.726, 7.651, 22.51], [3.609, 10.272, 20.705], [9.627, 3.102, 15.775], [8.821, 4.793, 17.565], [6.772, 4.874, 24.7], [0.545, 9.278, 17.801], [0.492, 7.574, 22.98], [5.62, 9.915, 23.666], [4.134, 8.59, 15.994], [6.64, 8.415, 20.905], [7.534, 2.739, 22.766], [6.434, 6.095, 21.981], [4.347, 4.657, 17.413], [4.061, 5.216, 19.951], [2.112, 2.536, 22.601], [9.606, 5.564, 19.987], [2.864, 0.608, 22.429], [6.186, 7.944, 23.836], [3.172, 10.172, 17.527], [10.374, 0.515, 18.873], [1.568, 4.322, 17.889], [6.505, 0.328, 22.049], [4.746, 4.16, 22.703], [5.244, 2.975, 15.062], [3.633, 6.604, 24.228], [3.031, 4.171, 21.669], [3.794, 2.759, 20.319], [0.075, 4.827, 16.522], [8.668, 9.33, 23.127], [10.012, 0.864, 22.571], [1.613, 7.222, 19.675], [9.025, 2.46, 24.806], [8.978, 8.488, 14.32], [1.961, 5.699, 22.194], [4.58, 1.35, 23.252], [8.29, 4.156, 19.386], [8.515, 8.173, 17.541], [8.302, 0.989, 23.687], [2.25, 8.855, 14.93], [10.324, 9.304, 22.027], [8.426, 4.116, 23.901], [5.718, 7.622, 16.8], [4.347, 5.833, 14.978], [9.404, 2.423, 19.848], [2.583, 7.732, 22.984], [1.579, 9.663, 22.732], [2.121, 2.664, 18.906], [8.901, 6.286, 13.46], [0.702, 9.423, 20.15], [8.688, 10.385, 13.282], [2.122, 10.367, 13.291], [4.687, 0.118, 15.672], [2.758, 5.914, 18.403], [2.6, 1.519, 15.405], [5.526, 1.247, 13.965], [0.351, 6.716, 17.411], [5.055, 8.159, 14.251], [8.619, 8.854, 10.856], [0.719, 2.294, 14.772], [3.17, 2.66, 10.578], [1.431, 2.219, 12.73], [7.202, 6.296, 16.856], [8.832, 9.675, 19.505], [0.193, 8.339, 15.744], [7.922, 2.1, 16.366], [2.927, 7.666, 17.36], [6.452, 9.915, 18.262], [7.428, 0.91, 14.79], [1.33, 1.262, 20.214], [6.718, 5.806, 18.935]]}, "run_times": ["melt and quench of 2 cells with the learned potential PET-MAD, 64 runs (166 atoms): 2,064 to 6,425 s each on 4 vCPUs (AMD EPYC, Intel Xeon).", "r²SCAN relaxation, 127 runs (166 atoms): 439 to 4,465 s each on 16 vCPUs (AMD EPYC, Intel Xeon).", "HSE06 single point, 4 runs (166 atoms): 802 to 1,595 s each on 16 vCPUs (AMD EPYC, Intel Xeon).", "r²SCAN relaxation, with no result as it passed its time limit: 21,604 s on 16 vCPUs (AMD EPYC)."]}